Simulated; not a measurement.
{"material": "amorphous Hf₅₁Sc₃₀Sr₁₉ oxide", "family": "amorphous high-κ oxides", "design": {"base": "Hf", "second": "Sc", "second_percent": 30, "third": "Sr", "third_percent": 19, "fourth": null, "fourth_percent": 0, "nitrogen": 0}, "nominal_atomic_percent": {"Hf": 19.17, "O": 62.41, "Sc": 11.28, "Sr": 7.14}, "method": "One cell of this glass, which learned potentials quenched from the melt and DFT then relaxed. One cell's values scatter about the glass's. Springs kept the hot anions from pairing. So fast a quench leaves more disorder than a real glass has, and the composition may really crystallise or unmix. VASP then calculated the cells in r²SCAN+rVV10 at one k-point, without spin. A cell counts as relaxed if no force is over 0.15 eV/Å. A learned potential proposes how the ions follow a strain or a field, and directions in which it slides are pinned. That can leave one cell's modulus a fifth too high. The moduli are Voigt's averages, an upper bound. Neighbours are counted within 1.32 times the cation's usual distance to its three nearest anions, and their means are over the cations. The mean bond length averages each kind of bond's median. The formation energy is from the elements' crystals and molecules, whose runs had their own cutoff and k-meshes, with no correction. The electrons' responses are plain r²SCAN's. The spectrum is of independent electrons on a finer mesh, with the empty bands raised by HSE06's shift. Tauc's line is fitted where α is 30,000 to 200,000 per cm, and no gap is given where it ends well below the cells' lowest transitions. The index is at 633 nm, from ε∞ in a finite field, with that spectrum's dispersion.", "check_against_measurements": {"summary": "Against measurements on dense films and bulk glasses of oxides and oxynitrides, this method's mean error, and its root-mean-square error in a change, were: density 1% low and 5% (45 cases); Young's modulus 18% low and 21% (29 cases); index 1% high and 3% (34 cases); dielectric constant κ 3% low and 37% (76 cases); Tauc gap 13% low and 23% (31 cases, and 1 with no value). Over amorphous materials of all sorts, they were 1% high and 2% for 50 bond lengths, and 1% high and 13% for 53 coordination numbers. No formation energy or thermal conductivity was compared.", "properties": {"density": {"bar": "met", "least_change_taken_as_resolved": "12%"}, "Young's modulus": {"bar": "missed, with an error in a change of 21% (23% among films), against a bar of 11% and 64% for predicting no change", "least_change_taken_as_resolved": "26%"}, "refractive index": {"bar": "missed, with an error in a change of 4.1% among films, against a bar of 3.5% and 19% for predicting no change", "least_change_taken_as_resolved": "7%"}, "dielectric constant κ": {"bar": "missed, with an error in a change of 37% (45% among films), against a bar of 15% and 90% for predicting no change", "least_change_taken_as_resolved": "57%"}, "Tauc gap": {"bar": "missed, with an error in a change of 23%, against a bar of 9% and 39% for predicting no change", "least_change_taken_as_resolved": "26%"}, "mean bond length": {"bar": "missed, with an error in a change of 2.7% among films, against a bar of 2% and 22% for predicting no change", "least_change_taken_as_resolved": "4%"}, "mean coordination number": {"bar": "missed, with an error in a change of 13% (15% among films), against a bar of 10% and 69% for predicting no change", "least_change_taken_as_resolved": "17%"}}}, "atoms_in_the_cell": {"Hf": 19, "O": 63, "Sc": 12, "Sr": 7}, "density_g_per_cm3": 6.887, "youngs_modulus_gpa": 124.235, "mean_coordination": 6.105, "mean_bond_length_angstrom": 2.205, "formation_energy_ev_per_atom": -3.684, "static_dielectric_constant": 16.85, "refractive_index": 2.018, "tauc_gap_ev": 5.42, "bulk_modulus_gpa": 107.092, "shear_modulus_gpa": 47.539, "electronic_dielectric_constant": 3.953, "hse06_gap_between_levels_at_gamma_ev": 5.289, "failures": [], "structure_from_the_learned_potential": {"cubic_cell_side_angstrom": 11.091, "positions_angstrom": {"Hf": [[1.621, 10.185, 9.102], [8.985, 0.899, 3.689], [10.599, 2.035, 9.417], [7.065, 6.114, 0.175], [6.024, 3.284, 8.707], [0.519, 4.774, 5.361], [2.943, 3.503, 7.68], [1.812, 8.255, 0.608], [7.2, 0.153, 10.303], [0.867, 4.801, 10.263], [5.919, 2.923, 5.074], [3.251, 10.137, 2.982], [8.31, 3.08, 0.317], [1.995, 9.562, 6.029], [0.122, 9.058, 3.265], [5.826, 4.876, 2.494], [3.591, 7.115, 4.744], [5.865, 10.295, 4.898], [2.39, 1.827, 0.589]], "O": [[5.558, 10.312, 9.279], [6.885, 1.327, 8.58], [0.155, 9.673, 5.178], [6.604, 4.729, 4.42], [4.544, 0.536, 3.81], [8.955, 6.946, 0.442], [4.703, 8.952, 3.855], [5.334, 2.913, 3.044], [0.725, 7.366, 2.103], [4.076, 2.934, 5.808], [0.408, 1.633, 0.592], [0.727, 8.99, 7.685], [7.19, 8.833, 5.194], [9.924, 3.905, 6.12], [6.92, 3.453, 6.948], [1.216, 2.948, 8.887], [9.008, 1.248, 10.603], [8.594, 7.789, 8.326], [6.109, 10.527, 0.759], [10.948, 6.395, 9.378], [2.694, 7.736, 6.543], [6.154, 7.329, 10.092], [0.141, 4.692, 1.15], [5.228, 6.864, 5.827], [7.766, 4.522, 1.578], [4.375, 5.966, 3.265], [8.648, 9.812, 10.768], [1.361, 10.013, 1.901], [10.437, 4.757, 3.629], [7.919, 2.43, 4.681], [2.212, 8.643, 4.067], [9.626, 1.884, 7.791], [6.841, 6.748, 2.356], [4.717, 9.879, 6.505], [3.811, 0.545, 1.439], [11.082, 0.116, 9.473], [2.019, 6.345, 0.019], [2.428, 11.019, 7.444], [7.287, 4.42, 9.913], [2.1, 2.622, 2.587], [4.239, 2.148, 8.524], [4.647, 4.598, 8.186], [9.945, 3.798, 10.184], [2.768, 0.345, 10.267], [8.327, 6.198, 5.606], [2.874, 8.742, 9.871], [0.025, 6.321, 6.49], [2.119, 5.696, 4.567], [7.091, 0.066, 3.262], [8.978, 0.2, 5.583], [1.639, 3.18, 6.009], [9.103, 2.252, 2.004], [3.614, 8.875, 1.319], [10.779, 1.802, 3.953], [5.248, 5.183, 0.618], [9.637, 7.81, 3.348], [2.233, 0.146, 4.642], [2.554, 3.672, 11.065], [0.258, 9.074, 10.688], [9.829, 10.446, 2.43], [6.09, 0.977, 6.052], [6.603, 1.947, 0.245], [2.134, 5.264, 8.451]], "Sc": [[10.368, 10.826, 0.385], [8.677, 4.412, 4.734], [4.27, 10.134, 10.942], [2.923, 1.971, 4.363], [1.215, 6.985, 7.842], [6.774, 6.902, 4.61], [10.118, 6.242, 2.09], [4.852, 0.359, 7.735], [8.014, 1.561, 6.727], [11.01, 2.903, 2.33], [9.62, 8.038, 9.934], [5.719, 1.055, 2.076]], "Sr": [[6.139, 8.155, 7.782], [2.426, 5.13, 2.12], [9.428, 8.394, 6.104], [9.074, 5.298, 7.919], [0.172, 1.144, 6.161], [4.027, 6.207, 9.868], [7.74, 9.002, 2.009]]}}, "structure_relaxed_by_dft": {"cubic_cell_side_angstrom": 11.021, "positions_angstrom": {"Hf": [[1.562, 10.096, 9.061], [8.927, 0.895, 3.659], [10.533, 2.01, 9.381], [7.001, 6.129, 0.208], [5.976, 3.214, 8.783], [0.508, 4.702, 5.34], [2.925, 3.436, 7.684], [1.821, 8.193, 0.607], [7.163, 0.171, 10.191], [0.845, 4.775, 10.183], [5.883, 2.954, 5.152], [3.292, 10.045, 2.944], [8.255, 3.113, 0.298], [2.117, 9.518, 6.015], [0.149, 9.011, 3.26], [5.786, 4.823, 2.489], [3.577, 7.036, 4.726], [5.855, 10.244, 4.841], [2.381, 1.817, 0.572]], "O": [[5.497, 10.286, 9.125], [6.926, 1.349, 8.524], [0.227, 9.632, 5.142], [6.541, 4.724, 4.417], [4.541, 0.519, 3.75], [8.903, 6.929, 0.445], [4.801, 8.866, 3.746], [5.197, 2.91, 3.102], [0.753, 7.308, 2.122], [4.042, 2.763, 5.885], [0.39, 1.615, 0.56], [0.744, 8.934, 7.607], [7.117, 8.79, 5.347], [9.813, 3.837, 6.032], [6.85, 3.434, 6.97], [1.231, 2.893, 8.873], [8.936, 1.262, 10.581], [8.502, 7.716, 8.267], [6.08, 10.512, 0.718], [10.867, 6.37, 9.318], [2.705, 7.645, 6.531], [6.079, 7.398, 10.117], [0.121, 4.663, 1.125], [5.213, 6.782, 5.815], [7.746, 4.511, 1.632], [4.356, 5.956, 3.214], [8.592, 9.755, 10.664], [1.388, 9.953, 1.892], [10.412, 4.721, 3.581], [7.812, 2.401, 4.648], [2.278, 8.578, 4.051], [9.602, 1.879, 7.733], [6.793, 6.723, 2.326], [4.424, 9.84, 6.29], [3.81, 0.549, 1.403], [10.93, 0.071, 9.377], [1.998, 6.296, 0.011], [2.399, 0.003, 7.439], [7.265, 4.46, 9.87], [2.069, 2.597, 2.542], [4.208, 2.091, 8.587], [4.625, 4.527, 8.183], [9.87, 3.794, 10.095], [2.706, 0.3, 10.22], [8.315, 6.162, 5.505], [2.857, 8.659, 9.783], [0.015, 6.259, 6.445], [2.143, 5.596, 4.562], [7.043, 0.046, 3.223], [8.921, 0.182, 5.545], [1.625, 3.141, 6.008], [9.007, 2.246, 2.005], [3.631, 8.802, 1.283], [10.704, 1.812, 3.942], [5.216, 5.117, 0.605], [9.566, 7.79, 3.336], [2.254, 0.155, 4.585], [2.562, 3.659, 10.982], [0.265, 9.016, 10.632], [9.774, 10.388, 2.412], [6.04, 0.92, 6.057], [6.502, 2.037, 0.13], [2.111, 5.214, 8.396]], "Sc": [[10.3, 10.759, 0.39], [8.624, 4.379, 4.614], [4.258, 10.054, 10.819], [2.958, 1.953, 4.3], [1.218, 6.933, 7.783], [6.74, 6.896, 4.575], [10.058, 6.215, 2.078], [4.66, 0.367, 7.598], [7.985, 1.57, 6.698], [10.939, 2.884, 2.307], [9.562, 7.987, 9.854], [5.676, 1.095, 2.052]], "Sr": [[6.088, 8.132, 7.727], [2.418, 5.086, 2.101], [9.415, 8.356, 6.076], [8.96, 5.244, 7.836], [0.198, 1.087, 6.121], [4.003, 6.178, 9.8], [7.672, 8.965, 1.935]]}}, "run_times": ["melt and quench on the learned potential PET-MAD-S 1.6 (with VASP's single points, to correct its pressure), 6 runs (96 to 101 atoms): 6,600 to 7,264 s each on 4 vCPUs (AMD EPYC).", "r²SCAN+rVV10 relaxation in VASP, 6 runs (96 to 101 atoms): 498 to 2,868 s each on 16 vCPUs (AMD EPYC, Intel Xeon).", "r²SCAN response to a field in VASP, 4 runs (96 to 101 atoms): 1,071 to 2,615 s each on 16 vCPUs (AMD EPYC, Intel Xeon).", "r²SCAN+rVV10 force constants in VASP, 4 runs (96 to 101 atoms): 845 to 1,015 s each on 16 vCPUs (AMD EPYC, Intel Xeon).", "r²SCAN+rVV10 elastic constants in VASP, 6 runs (96 to 101 atoms): 1,321 to 2,465 s each on 16 vCPUs (AMD EPYC, Intel Xeon).", "HSE06 levels in VASP, 4 runs (96 to 101 atoms): 321 to 436 s each on 16 vCPUs (AMD EPYC, Intel Xeon).", "r²SCAN optical spectrum in VASP, 4 runs (96 to 101 atoms): 941 to 1,376 s each on 16 vCPUs (AMD EPYC)."]}